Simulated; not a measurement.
{"formula": "CmSi2", "space_group": "I4_1/amd", "property": "electric field gradients and quadrupole couplings", "method": {"name": "r²SCAN", "program": "dft", "known_error": "In our tests on 74 crystals, none a known magnet or with a U, 83 quadrupole couplings lay typically 10% from the measured ones, but small ones can be far off, and in four salts with nearly degenerate d orbitals Fe's Mössbauer splittings were mostly 1.6 to 3 times too large."}, "notes": ["The gradients are for atoms at rest. Vzz is the tensor's principal value of largest size.", "Spin–orbit coupling is left out, which can move the gradients at and beside Cm. In our tests it moved some heavy elements' by next to nothing, and Bi's in Bi₂Se₃ by over half.", "The remaining notes are on the crystal's structure and ground state.", "A real form can lie above another if it is made at high pressure or temperature. DFT can also misrank two forms, as r²SCAN puts rutile above anatase, and hcp Co above bcc.", "Nearly all the compounds of Cm from which the hull is built are copies of like elements' compounds, so a missing competing phase is likelier than usual.", "r²SCAN can choose the wrong magnetic order in a metal."], "caution": "The crystal's structure or ground state is in some doubt; see the notes after the results.", "structure": {"origin_choice": 2, "cell": {"a": 4.06, "c": 14.115}, "sites": [["Cm", "4a", 0, 0.75, 0.125], ["Si", "8e", 0, 0.25, 0.2917]], "relaxed_in": "r²SCAN", "starting_structure": "a measured one from the Crystallography Open Database"}, "values": {"sites": {"Cm": {"Vzz_1e21_V_per_m2": null}, "Si": {"Vzz_1e21_V_per_m2": -2.54, "asymmetry": 0.07, "Vzz_axis": "at right angles to c"}}}, "ground_state": {"method": "r²SCAN", "program": "dft", "energy_above_hull_meV_per_atom": 16, "magnetic_order": "antiferromagnetic"}, "notes_on_the_results": {"notes": ["In 10²¹ V/m², Vzz comes out as +5.43 (asymmetry 0.16) at Cm. That isn't given as a value, since the f shell may be partly filled, and this calculation can't be relied on for which of its orbitals are filled.", "Among the atoms of Si, Vzz lies along 2 different directions.", "By Löwdin's projections, Si's p orbital along the axis of Vzz holds 1.08 electrons, and the two across it 0.89 each on average. These counts move charge from anions to cations, so they compare only between sites with like neighbours, and to about 0.03 electron. In our tests an imbalance of under 0.2 electron followed the gradient poorly.", "The gradients are those of the magnetic state, whose order, uneven filling of the orbitals or slight distortion can give a site a gradient or an asymmetry that the structure's symmetry forbids. Where it makes a site's atoms differ, the largest is given. Vzz runs from −2.54 to −2.28 at Si.", "The remaining notes are on the crystal's structure and ground state.", "Its volume ends 8% larger than in the measured structure from which it began, which is beyond the usual error.", "Another structure of this formula, one built by analogy with a form of GdSi₂, in space group P6/mmm, lies 16 meV per atom below the crystal.", "In its magnetic order, a distortion strains the crystal by up to 1.4% and shifts atoms by up to 0.03 Å, which is averaged out in the structure that is given."]}, "run_times": {"this_property": ["r²SCAN single point with electric field gradients, 2 runs (12 atoms, spin-polarised): 26 s (432 k-points) and 81 s (972 k-points) on 16 vCPUs.", "r²SCAN single point (12 atoms, 432 k-points, spin-polarised): 25 s on 16 vCPUs (AMD EPYC).", "Together these used 35 vCPU-minutes."]}}